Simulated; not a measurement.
{"formula": "PaNbVO6", "space_group": "P-31c", "property": "relaxed structure and formation energy", "method": {"name": "r²SCAN+U (U = 1 eV on V)", "program": "dft", "known_error": "On oxides and halides with a U in our tests, it missed measured formation enthalpies by 0.03 eV per atom and volumes by 1% on average."}, "notes": ["A learned potential took the relaxation's first steps, and DFT finished it. No distortion of lower symmetry was looked for, except any that an order of spins or orbitals brings, so the crystal may be unstable against one.", "The values with spin–orbit coupling rest on a further run, with no atom moved and the spins started along c. All the others leave it out. With Pa to Cm we haven't tested the coupling's effect on the formation energy against measurement, and it can differ much between functionals and between programs.", "The hull is built from a list of measured and predicted phases of these elements, in the same method. Most of those were relaxed by a learned potential and then loosely by DFT, which in a few left the potential's cell as it was.", "The energies of the metals with a U, and of O₂, F₂ and Cl₂, each have a shift that is fitted to measured formation enthalpies.", "Our list of phases has no other structure of this formula, so none was compared.", "Few compounds of Pa have been made, so a missing competing phase is likelier than usual.", "Protactinium has no stable isotope, so this crystal is radioactive.", "In our tests on oxides, the gap in r²SCAN with a U missed measured ones by 0.5 eV on average, and was about as often too wide as too narrow.", "r²SCAN+U can choose the wrong magnetic order, or give one to a crystal that really has none."], "caution": "Some of these results are doubtful; see the notes after them.", "structure": {"cell": {"a": 5.281, "c": 9.136}, "sites": [["Pa", "2c", "1/3", "2/3", 0.25], ["Nb", "2b", 0, 0, 0], ["V", "2d", "2/3", "1/3", 0.25], ["O", "12i", 0.0146, 0.3209, 0.6237]], "relaxed_in": "r²SCAN+U (U = 1 eV on V)", "before_relaxation": {"source": "a calculated one from the Alexandria database", "space_group": "P-31c", "cell": {"a": 5.351, "c": 9.247}, "sites": [["Pa", "2c", "1/3", "2/3", 0.25], ["Nb", "2b", 0, 0, 0], ["V", "2d", "2/3", "1/3", 0.25], ["O", "12i", 0.0087, 0.3186, 0.6242]]}}, "values": {"formation_energy_eV_per_atom": -3.138, "energy_above_hull_meV_per_atom": 94, "band_gap_eV": 1.23, "gap_is_direct": false, "least_direct_gap_eV": 1.27, "density_g_per_cm3": 7.09, "volume_Å3_per_atom": 12.26, "magnetic_order": "antiferromagnetic", "kind_of_order_is_decided_in_this_method": false, "net_moment_μB_per_formula_unit": 0.0, "formation_energy_with_spin_orbit_eV_per_atom": -3.149, "band_gap_with_spin_orbit_eV": 1.19, "dimensions_of_bonding": 3, "is_polar": false, "nearest_neighbours_Å": {"Nb–O": 2.01, "V–O": 2.1, "Pa–O": 2.2}, "neighbours": {"Pa": "6 O at 2.20 Å [PaO₆ octahedron, angles 83 to 95°]", "Nb": "6 O at 2.01 Å [NbO₆ octahedron]", "V": "6 O at 2.10 Å [VO₆ octahedron, angles 83 to 93°]", "O": "1 Nb at 2.01 Å, 1 V at 2.10 Å and 1 Pa at 2.20 Å"}, "shortest_distances_of_other_pairs_Å": {"Pa–V": 3.05, "Pa–Nb": 3.81, "Nb–V": 3.81}, "lowest_mixture_of_other_formulas": [{"formula": "Nb2VO6", "space_group": "P2_1/c", "share_of_atoms": 0.5, "formation_energy_eV_per_atom": -2.875, "structure_is_from": "our own calculations"}, {"formula": "Pa2VO6", "space_group": "C2/c", "share_of_atoms": 0.5, "formation_energy_eV_per_atom": -3.59, "structure_is_from": "our own calculations"}], "energy_above_that_mixture_meV_per_atom": 94}, "notes_on_the_results": {"notes": ["Through its 6 O, Pa shares edges with 3 V, and corners with 6 Nb. Through its 6 O, Nb shares corners with 6 Pa and 6 V. Through its 6 O, V shares edges with 3 Pa, and corners with 6 Nb.", "The formation energy is relative to tetragonal Pa, bcc Nb, V's fitted energy and O₂'s fitted energy.", "The magnetic order is undecided, since the lowest states are too close to rank with confidence.", "The gap depends on the order: in r²SCAN+U and on the same k-points, another state, with a net moment of 3.0 μB per formula unit, has a gap that is 0.10 eV narrower.", "Occupations of the d shells' natural orbitals, out of 1 for each spin, with U = 1 eV on V: V, majority 0.92, 0.88 × 2, 0.18 × 2 and minority 0.15 × 2, 0.05 × 2, 0.04.", "The band gap is indirect, from a point near k = (0.32, 0.32, 0.27) to M. The least direct gap lies at M. Here k is in the reciprocal axes of the conventional cell."]}, "run_times": {"relaxation_and_ground_state": ["The learned potential PET-OMat, first guess at the structure, which DFT may not use (18 atoms): 13 s on 4 vCPUs (Intel Xeon).", "r²SCAN+U single point, 5 runs (18 atoms): from 13 s (48 k-points, light settings) to 36 s (48 k-points, spin-polarised) on 4 vCPUs (Intel Xeon), summing to 2.2 min.", "r²SCAN+U single point, 6 runs (spin-polarised): from 18 s (36 atoms, 24 k-points, light settings) to 34 s (36 atoms, 32 k-points, light settings) on 16 vCPUs (Intel Xeon), summing to 2.6 min.", "r²SCAN+U relaxation (18 atoms, 48 k-points, spin-polarised, 6 steps): 42 s on 16 vCPUs (Intel Xeon).", "r²SCAN+U single point with band energies, 3 runs (18 atoms, 196 k-points, spin-polarised): from 43 s (bands at 30 k-points) to 56 s (bands at 53 k-points) on 16 vCPUs (Intel Xeon), summing to 2.4 min.", "r²SCAN+U single point with band energies (18 atoms, 48 k-points, bands at 11 k-points, spin-polarised): 87 s on 4 vCPUs (Intel Xeon).", "r²SCAN+U+SOC single point with band energies (18 atoms, 48 k-points, bands at 11 k-points): 70 s on 16 vCPUs (Intel Xeon).", "Together these used 2.1 vCPU-hours."]}}